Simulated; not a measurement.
{"formula": "Zn2Ti3O8", "space_group": "R-3m", "property": "spin–orbit splittings at the band edges", "method": {"name": "r²SCAN with spin–orbit coupling", "program": "dft", "known_error": "In our tests on 11 semiconductors with no atom heavier than tellurium, r²SCAN's split-off energies were typically 5% under the measured ones (in Carrier and Wei, arXiv:cond-mat/0403409), while its gaps are usually too narrow, and its spin splittings have had only one test against measurement (Sakano et al., arXiv:1205.3005)."}, "notes": ["The bands, and so the gap, were made self-consistent with spin–orbit coupling, with no atom moved.", "The crystal has an inversion, which with time reversal keeps every level twofold, so no band's spins are split.", "Coordinates of k are in the reciprocal axes of the conventional cell.", "The remaining notes are on the crystal's structure and ground state.", "The gap in r²SCAN is typically 20 to 30% too narrow, by our tests."], "values": {"r²SCAN_gap_without_the_coupling_eV": 2.38, "r²SCAN_gap_with_the_coupling_eV": 2.38, "valence_top_at": "zone-boundary point k = (0, 0.5, 1)", "conduction_bottom_at": "Γ", "valence_spin_splitting_meV": 0, "valence_spin_splitting_coefficient_α_eV_Å": 0, "conduction_spin_splitting_meV": 0, "conduction_spin_splitting_coefficient_α_eV_Å": 0}, "structure": {"cell": {"a": 5.96, "c": 14.121}, "sites": [["Zn", "6c", 0, 0, 0.3852], ["Ti", "9d", 0.5, 0, 0.5], ["O", "6c", 0, 0, 0.2435], ["O", "18h", 0.1554, 0.8446, 0.0969]], "relaxed_in": "r²SCAN", "starting_structure": "a calculated one from the Materials Project"}, "ground_state": {"method": "r²SCAN", "program": "dft", "energy_above_hull_meV_per_atom": 92, "magnetic_order": "none"}, "notes_on_the_results": {"notes": ["Without the coupling, the conduction edge at Γ has three levels within 163 meV. With it, the second pair of levels there lies 163 meV higher than the first, and the third 164 meV higher. The closest fit to one threefold level has a split-off energy of 1.1 meV. That doesn't count as a value, since unrelated levels can fit so small an energy by chance.", "Without the coupling, the valence edge isn't a threefold level that lies clear of the other bands, so it gets no split-off energy.", "The remaining notes are on the crystal's structure and ground state.", "The crystal lies 92 meV per atom above another structure of this formula, one from the Materials Project in space group P4_332."]}, "run_times": {"this_property": ["r²SCAN+SOC single point with band energies (13 atoms, 4×4×4 k-mesh, with a search for the band edges over many further k-points): 6 s on 16 vCPUs (AMD EPYC)."]}}